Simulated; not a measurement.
{"formula": "Ca3Pt4Ge4", "space_group": "Immm", "property": "Bader charges", "method": {"name": "r²SCAN, with Bader's analysis of the density", "program": "our DFT code", "known_error": "In our tests on over 100 crystals, our DFT code's and VASP's mean charges of an element differed by 0.01 e in the median, and by about 0.3 e at most, in perchlorates, where our DFT code's match a calculation with all the electrons."}, "notes": ["Sites are numbered by element in the order of the structure's list, and are given only where an element's atoms differ by 0.05 e or more.", "A Bader charge is not an oxidation state: in a salt it's usually smaller, and in an alloy it also counts how the atoms share the space.", "Our own script averages the atoms' charges, and gives any maximum of the density on a bond between two like atoms of a non-metal or metalloid to those atoms.", "Electrons between the atoms, as in an electride, count as an atom's unless the density has a maximum there.", "The values leave out spin–orbit coupling."], "values": {"mean_charges_e": {"Ca": 1.46, "Pt": -1.09, "Ge": 0.0}, "charges_of_unlike_sites_e": {"Pt1": -0.85, "Pt2": -1.34, "Ge1": -0.35, "Ge2": 0.35}, "mean_basin_volumes_Å3": {"Ca": 13.7, "Pt": 26.0, "Ge": 19.5}}, "structure": {"cell": {"a": 4.248, "b": 4.242, "c": 24.767}, "sites": [["Ca", "2a", 0, 0, 0], ["Ca", "4j", 0.5, 0, 0.3556], ["Pt", "4i", 0, 0, 0.2474], ["Pt", "4j", 0.5, 0, 0.0975], ["Ge", "4i", 0, 0, 0.4511], ["Ge", "4j", 0.5, 0, 0.1952]], "relaxed_in": "r²SCAN", "starting_structure": "a calculated one from the Alexandria database"}, "ground_state": {"method": "r²SCAN", "program": "our DFT code", "energy_above_hull_meV_per_atom": 15, "magnetic_order": "none"}, "run_times": {"this_property": ["Our DFT code, r²SCAN single point with Bader charges (11 atoms, 400 k-points): 44 s on 4 vCPUs (AMD EPYC)."]}}